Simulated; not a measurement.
{"material": "Y₃Si₅ on 4H-SiC(0001)", "family": "contacts to silicon carbide", "design": {"semiconductor": "4H-SiC", "face": "(0001)", "contact": "Y3Si5"}, "name": "Y₃Si₅ on 4H-SiC(0001)", "semiconductor": "4H-SiC", "semiconductor_face": "(0001)", "contact": "Y3Si5", "contact_structure": "AlB₂ type with ordered vacancies", "contact_space_group": "P-62m", "spin": "none, so any magnetic order is left out", "terminating_element": null, "segregated_element": null, "method": "Periodic cells of alternating semiconductor and contact, each with two interfaces and its own orientation of the contact, which takes the strain. The learned potential PET-MAD chose each cell's endings and arrangement. Our DFT code then relaxed all but the semiconductor's middle in r²SCAN (PAW, 480 eV). A barrier joins r²SCAN's Fermi level to the bulk's HSE06 band edges through the electrostatic potential in that middle, with spin–orbit coupling in the valence edge. It is the named face's, and the interface energy is the mean of that face's and the opposite one's. The interface energy is against the bulk semiconductor and the strained contact, whose strain energy is the learned potential's, at the chemical potentials given, which are in the middle of any range that is left free, and against the pure element for any added atoms. That with no reservoir has each cell at the potentials that favour it least, of those that the two crystals allow. A relaxation has settled once its forces are under 0.12 eV/Å and the next step promises under 0.03 eV, or once they are under 0.35 eV/Å and two steps have gained under 0.03 eV.", "check_against_measurements": {"summary": "This method failed its comparison with measurements on such contacts. Against 8 published barriers of cleanly laid or reacted contacts on bare 6H-SiC, it was 0.39 eV off (root mean square), and 0.18 eV too high on average. Seven more, on oxygen-covered 3C-SiC, were 0.71 eV too low. Over all 15, the difference between two contacts was 0.51 eV off, which is worse than the 0.41 eV of predicting none, and had the right sign in only 12 of 23 pairs that differ by 0.2 eV or more. Most compounds, and interface energies, are unchecked. The calculated gaps are 0.11 to 0.14 eV under the measured ones in Hara's thesis (Kyoto University). So these values are this method's, and aren't known to be a real contact's.", "properties": {}}, "notes": ["with one cell, the barrier is that of the arrangement found, and another search could give a different one", "on this polar face the barrier is rough, as the potential's slope in the semiconductor's middle is followed in a straight line to the face", "every interface is clean and at 0 K; the search lets the outer 3 to 4 Å of each crystal mix, which for a reactive metal can take up most or all of the contact, as that may be only 11 Å thick", "the search is short and can miss the lowest arrangement, and the barriers have no image lowering or band bending", "the k-mesh is shifted to leave out the zone's centre, so states at a band's very edge aren't sampled; a negative barrier means that the Fermi level lies in the band, and its size is rough", "VASP supplied the band edges' small steps from the k-mesh to the true extrema, and the spin–orbit shift", "the search could add or remove outer atoms, so the element that meets the contact needn't be the one that usually ends this face"], "electron_barrier_eV": 0.94, "hole_barrier_eV": 2.19, "hse06_band_gap_eV": 3.14, "interface_energy_J_per_m2": 1.7, "interface_energy_with_no_reservoir_J_per_m2": 1.74, "values_are": "means over the cells", "cells_without_a_result": 0, "barrier_standard_error_eV": 0.27, "barrier_standard_error_is": "from the 0.27 eV by which such a contact's cells usually scatter", "chemical_potentials_against_the_elements_eV": {"Si": -0.36, "C": -0.36, "Y": -1.33}, "cells": [{"contact_face": "(11-21)", "contact_strains_percent": [7.0, 0.1], "area_angstrom2": 65.5, "formula": "C72Si96Y15", "electron_barrier_eV": 0.94, "hole_barrier_eV": 2.19, "interface_energy_J_per_m2": 1.7, "rough_electron_barrier_at_the_opposite_face_eV": 2.0, "k_mesh": [4, 4, 1], "largest_force_eV_per_angstrom": 0.035, "relaxation_settled": true, "thickest_mixed_layer_angstrom": 0.0, "contact_atoms": 39, "contact_atoms_over_3.6_angstrom_from_the_semiconductors": 25, "structure_from_the_learned_potential": {"lattice_angstrom": [[-1.538, 7.991, 0.0], [-7.689, -2.664, 0.0], [2.498, 0.357, 35.507]], "species": ["Y", "Y", "Y", "Si", "Si", "Si", "Y", "Y", "Y", "Si", "Si", "Si", "Si", "C", "C", "C", "C", "C", "C", "C", "C", "Si", "Si", "Si", "Si", "Si", "Si", "Si", "Si", "C", "C", "C", "C", "C", "C", "C", "C", "Si", "Si", "Si", "Si", "Si", "Si", "Si", "Si", "C", "C", "C", "C", "C", "C", "C", "C", "Si", "Si", "Si", "Si", "Si", "Si", "Si", "Si", "C", "C", "C", "C", "C", "C", "C", "C", "Si", "Si", "Si", "Si", "Si", "Si", "Si", "Si", "C", "C", "C", "C", "C", "C", "C", "C", "Si", "Si", "Si", "Si", "Si", "Si", "Si", "Si", "C", "C", "C", "C", "C", "C", "C", "C", "Si", "Si", "Si", "Si", "Si", "Si", "Si", "Si", "C", "C", "C", "C", "C", "C", "C", "C", "Si", "Si", "Si", "Si", "Si", "Si", "Si", "Si", "C", "C", "C", "C", "C", "C", "C", "C", "Si", "Si", "Si", "Si", "Si", "Si", "Si", "Si", "C", "C", "C", "C", "C", "C", "C", "C", "Si", "Si", "Si", "Si", "Si", "Si", "Si", "Si", "Si", "Si", "Y", "Y", "Si", "Si", "Y", "Si", "Si", "Si", "Y", "Y", "Y", "Si", "Si", "Si", "Si", "Si", "Y", "Y", "Y", "Si", "Si", "Si", "Si", "Si"], "cartesian_positions_angstrom": [[-5.333, 2.355, -15.073], [-3.179, 6.083, -15.074], [-7.232, -1.168, -15.005], [-4.294, -0.495, -14.646], [-7.881, 3.941, -14.652], [-3.081, 3.548, -13.545], [-5.982, 5.214, -12.746], [-2.338, 0.84, -12.44], [-8.056, 1.598, -12.442], [-9.043, 4.776, -12.416], [-5.588, 0.109, -12.416], [-3.032, 5.593, -12.192], [-4.82, 2.483, -12.193], [-6.132, 0.029, -10.478], [-1.558, 7.953, -10.478], [-1.543, 2.662, -10.476], [-6.169, 5.333, -10.366], [-3.099, 5.343, -10.328], [-4.642, 2.67, -10.328], [-7.713, 2.642, -10.336], [-3.073, 0.026, -10.333], [-7.697, -0.888, -9.905], [-4.589, -0.888, -9.81], [-7.68, 4.412, -9.81], [-4.663, 4.464, -9.76], [-3.062, 1.794, -9.747], [-6.194, 1.781, -9.746], [-1.551, 4.413, -9.748], [-3.104, 7.131, -9.744], [-7.678, -0.897, -7.949], [-4.621, -0.881, -7.884], [-7.701, 4.438, -7.884], [-4.618, 4.439, -7.863], [-6.151, 1.764, -7.859], [-3.068, 7.103, -7.858], [-1.55, 4.426, -7.854], [-3.072, 1.789, -7.853], [-6.152, -1.778, -7.272], [-1.524, 0.895, -7.262], [-7.692, 0.869, -7.262], [-4.623, 6.221, -7.248], [-6.163, 3.552, -7.248], [-4.609, 0.882, -7.244], [-1.532, 6.21, -7.244], [-3.084, 3.554, -7.227], [-1.532, 0.892, -5.357], [-3.079, 3.553, -5.336], [-6.154, -1.775, -5.359], [-7.69, 0.88, -5.357], [-1.537, 6.212, -5.344], [-4.615, 6.218, -5.347], [-4.611, 0.888, -5.344], [-6.155, 3.55, -5.347], [-7.687, -0.89, -4.729], [-1.537, 4.437, -4.728], [-4.617, -0.889, -4.731], [-6.153, 1.772, -4.732], [-7.692, 4.442, -4.731], [-3.074, 7.105, -4.732], [-3.074, 1.775, -4.728], [-4.617, 4.441, -4.727], [-7.69, -0.888, -2.836], [-1.538, 4.44, -2.836], [-4.614, -0.888, -2.836], [-6.152, 1.776, -2.836], [-7.69, 4.44, -2.836], [-3.076, 7.103, -2.836], [-3.076, 1.776, -2.836], [-4.614, 4.44, -2.836], [-6.152, 0.0, -2.205], [-7.69, 2.664, -2.205], [-3.076, 0.0, -2.205], [-4.614, 2.664, -2.205], [-6.152, 5.327, -2.205], [0.0, 0.0, -2.205], [-1.538, 2.664, -2.205], [-3.076, 5.327, -2.205], [-6.152, 0.0, -0.312], [-7.69, 2.664, -0.312], [-3.076, 0.0, -0.312], [-4.614, 2.664, -0.312], [-6.152, 5.327, -0.312], [0.0, 0.0, -0.312], [-1.538, 2.664, -0.312], [-3.076, 5.327, -0.312], [-7.69, -0.888, 0.312], [-1.538, 4.44, 0.312], [-4.614, -0.888, 0.312], [-6.152, 1.776, 0.312], [-7.69, 4.44, 0.312], [-3.076, 7.103, 0.312], [-3.076, 1.776, 0.312], [-4.614, 4.44, 0.312], [-7.69, -0.888, 2.199], [-1.538, 4.44, 2.199], [-4.614, -0.888, 2.199], [-6.152, 1.776, 2.199], [-7.69, 4.44, 2.199], [-3.076, 7.103, 2.199], [-3.076, 1.776, 2.199], [-4.614, 4.44, 2.199], [-1.538, 0.888, 2.83], [-3.076, 3.552, 2.83], [-6.152, -1.776, 2.83], [-7.69, 0.888, 2.83], [-1.538, 6.215, 2.83], [-4.614, 6.215, 2.83], [-4.614, 0.888, 2.83], [-6.152, 3.552, 2.83], [-1.537, 0.884, 4.728], [-3.066, 3.555, 4.737], [-6.156, -1.777, 4.732], [-7.69, 0.89, 4.734], [-1.534, 6.207, 4.737], [-4.618, 6.219, 4.716], [-4.614, 0.894, 4.732], [-6.146, 3.556, 4.728], [-7.696, -0.885, 5.347], [-1.531, 4.437, 5.376], [-4.616, -0.885, 5.335], [-6.156, 1.782, 5.347], [-7.685, 4.434, 5.349], [-3.08, 7.093, 5.337], [-3.067, 1.777, 5.348], [-4.606, 4.451, 5.337], [-4.615, -0.884, 7.221], [-3.086, 7.086, 7.224], [-4.601, 4.462, 7.224], [-6.159, 1.786, 7.247], [-7.701, -0.883, 7.248], [-7.684, 4.432, 7.251], [-3.064, 1.779, 7.25], [-1.527, 4.436, 7.313], [-4.611, 2.689, 7.812], [-1.556, 7.98, 7.814], [-6.147, -0.0, 7.844], [-6.14, 5.338, 7.85], [-3.076, -0.011, 7.85], [-3.072, 5.329, 7.907], [-7.68, 2.671, 7.926], [-1.538, 2.656, 7.927], [-4.613, 2.71, 9.668], [-1.576, 7.97, 9.671], [-6.145, -0.002, 9.734], [-6.131, 5.345, 9.745], [-3.08, -0.024, 9.744], [-3.061, 5.321, 9.849], [-7.664, 2.684, 9.932], [-1.544, 2.632, 9.933], [-7.704, 4.556, 10.335], [-3.187, 1.731, 10.337], [-7.62, -0.958, 10.363], [-6.054, 1.754, 10.362], [-4.622, 4.439, 10.418], [-3.079, 7.114, 10.421], [-4.619, -0.884, 10.433], [-1.538, 4.441, 10.575], [-6.718, -2.03, 12.394], [-4.678, 1.513, 12.397], [-1.717, 2.303, 12.803], [-7.468, 2.999, 12.803], [-4.318, 3.9, 12.89], [-2.459, 7.133, 12.898], [-3.969, -1.259, 13.237], [-7.531, 0.795, 14.74], [-5.652, 4.43, 14.882], [-2.054, 0.012, 14.89], [-2.636, 5.074, 15.178], [-4.627, 1.653, 15.327], [-6.822, -2.146, 15.327], [-1.644, 2.217, 15.747], [-7.356, 2.98, 15.748], [-4.812, -0.77, 17.203], [-2.864, 3.152, 17.556], [-8.782, 3.566, 17.559], [-7.516, 0.79, 17.85], [-5.585, 4.315, 17.856], [-1.911, 0.026, 17.862], [-6.56, -2.112, 18.246], [-4.524, 1.414, 18.246], [-3.608, 5.642, 19.735], [-7.786, -1.249, 20.086], [-5.886, 2.05, 20.083]]}, "structure_relaxed_in_r2scan": {"lattice_angstrom": [[-1.538, 7.991, 0.0], [-7.689, -2.664, 0.0], [2.42, 0.386, 35.456]], "species": ["Y", "Y", "Y", "Si", "Si", "Si", "Y", "Y", "Y", "Si", "Si", "Si", "Si", "C", "C", "C", "C", "C", "C", "C", "C", "Si", "Si", "Si", "Si", "Si", "Si", "Si", "Si", "C", "C", "C", "C", "C", "C", "C", "C", "Si", "Si", "Si", "Si", "Si", "Si", "Si", "Si", "C", "C", "C", "C", "C", "C", "C", "C", "Si", "Si", "Si", "Si", "Si", "Si", "Si", "Si", "C", "C", "C", "C", "C", "C", "C", "C", "Si", "Si", "Si", "Si", "Si", "Si", "Si", "Si", "C", "C", "C", "C", "C", "C", "C", "C", "Si", "Si", "Si", "Si", "Si", "Si", "Si", "Si", "C", "C", "C", "C", "C", "C", "C", "C", "Si", "Si", "Si", "Si", "Si", "Si", "Si", "Si", "C", "C", "C", "C", "C", "C", "C", "C", "Si", "Si", "Si", "Si", "Si", "Si", "Si", "Si", "C", "C", "C", "C", "C", "C", "C", "C", "Si", "Si", "Si", "Si", "Si", "Si", "Si", "Si", "C", "C", "C", "C", "C", "C", "C", "C", "Si", "Si", "Si", "Si", "Si", "Si", "Si", "Si", "Si", "Si", "Y", "Y", "Si", "Si", "Y", "Si", "Si", "Si", "Y", "Y", "Y", "Si", "Si", "Si", "Si", "Si", "Y", "Y", "Y", "Si", "Si", "Si", "Si", "Si"], "cartesian_positions_angstrom": [[-5.39, 2.32, -15.021], [-3.171, 6.164, -15.021], [-7.212, -1.17, -14.986], [-4.294, -0.498, -14.528], [-7.874, 3.957, -14.534], [-3.18, 3.608, -13.542], [-5.943, 5.198, -12.708], [-2.332, 0.931, -12.378], [-8.127, 1.556, -12.38], [-9.08, 4.812, -12.45], [-5.637, 0.129, -12.452], [-3.047, 5.628, -12.175], [-4.859, 2.484, -12.174], [-6.123, 0.029, -10.493], [-1.552, 7.949, -10.491], [-1.542, 2.665, -10.477], [-6.166, 5.334, -10.353], [-3.09, 5.34, -10.322], [-4.633, 2.668, -10.323], [-7.708, 2.647, -10.325], [-3.072, 0.022, -10.325], [-7.691, -0.889, -9.903], [-4.592, -0.891, -9.804], [-7.678, 4.42, -9.804], [-4.66, 4.465, -9.75], [-3.062, 1.795, -9.725], [-6.183, 1.781, -9.741], [-1.549, 4.416, -9.725], [-3.098, 7.126, -9.741], [-7.675, -0.897, -7.948], [-4.62, -0.879, -7.884], [-7.702, 4.44, -7.884], [-4.613, 4.438, -7.858], [-6.149, 1.763, -7.857], [-3.065, 7.105, -7.857], [-1.548, 4.426, -7.846], [-3.07, 1.79, -7.846], [-6.15, -1.778, -7.27], [-1.521, 0.894, -7.258], [-7.688, 0.869, -7.258], [-4.622, 6.222, -7.249], [-6.163, 3.554, -7.25], [-4.61, 0.88, -7.24], [-1.53, 6.214, -7.24], [-3.084, 3.555, -7.219], [-1.53, 0.892, -5.354], [-3.08, 3.553, -5.331], [-6.154, -1.775, -5.358], [-7.69, 0.878, -5.354], [-1.537, 6.211, -5.343], [-4.616, 6.218, -5.349], [-4.61, 0.888, -5.343], [-6.156, 3.551, -5.349], [-7.685, -0.891, -4.728], [-1.537, 4.436, -4.727], [-4.617, -0.888, -4.731], [-6.152, 1.774, -4.731], [-7.691, 4.441, -4.731], [-3.075, 7.104, -4.731], [-3.073, 1.776, -4.727], [-4.618, 4.441, -4.727], [-7.69, -0.888, -2.836], [-1.538, 4.44, -2.836], [-4.614, -0.888, -2.836], [-6.152, 1.776, -2.836], [-7.69, 4.44, -2.836], [-3.076, 7.103, -2.836], [-3.076, 1.776, -2.836], [-4.614, 4.44, -2.836], [-6.152, 0.0, -2.205], [-7.69, 2.664, -2.205], [-3.076, 0.0, -2.205], [-4.614, 2.664, -2.205], [-6.152, 5.327, -2.205], [0.0, 0.0, -2.205], [-1.538, 2.664, -2.205], [-3.076, 5.327, -2.205], [-6.152, 0.0, -0.312], [-7.69, 2.664, -0.312], [-3.076, 0.0, -0.312], [-4.614, 2.664, -0.312], [-6.152, 5.327, -0.312], [0.0, 0.0, -0.312], [-1.538, 2.664, -0.312], [-3.076, 5.327, -0.312], [-7.69, -0.888, 0.312], [-1.538, 4.44, 0.312], [-4.614, -0.888, 0.312], [-6.152, 1.776, 0.312], [-7.69, 4.44, 0.312], [-3.076, 7.103, 0.312], [-3.076, 1.776, 0.312], [-4.614, 4.44, 0.312], [-7.69, -0.888, 2.199], [-1.538, 4.44, 2.199], [-4.614, -0.888, 2.199], [-6.152, 1.776, 2.199], [-7.69, 4.44, 2.199], [-3.076, 7.103, 2.199], [-3.076, 1.776, 2.199], [-4.614, 4.44, 2.199], [-1.538, 0.888, 2.83], [-3.076, 3.552, 2.83], [-6.152, -1.776, 2.83], [-7.69, 0.888, 2.83], [-1.538, 6.215, 2.83], [-4.614, 6.215, 2.83], [-4.614, 0.888, 2.83], [-6.152, 3.552, 2.83], [-1.537, 0.882, 4.727], [-3.066, 3.553, 4.735], [-6.154, -1.778, 4.732], [-7.691, 0.889, 4.733], [-1.534, 6.206, 4.735], [-4.614, 6.216, 4.716], [-4.612, 0.892, 4.732], [-6.146, 3.554, 4.727], [-7.695, -0.886, 5.347], [-1.531, 4.436, 5.376], [-4.612, -0.888, 5.338], [-6.156, 1.781, 5.347], [-7.685, 4.432, 5.348], [-3.077, 7.092, 5.339], [-3.066, 1.776, 5.348], [-4.604, 4.447, 5.339], [-4.609, -0.89, 7.222], [-3.078, 7.083, 7.224], [-4.597, 4.453, 7.224], [-6.155, 1.781, 7.243], [-7.695, -0.886, 7.243], [-7.683, 4.431, 7.245], [-3.064, 1.775, 7.245], [-1.524, 4.432, 7.313], [-4.61, 2.681, 7.821], [-1.55, 7.98, 7.821], [-6.143, -0.004, 7.847], [-6.137, 5.329, 7.851], [-3.069, -0.012, 7.851], [-3.069, 5.324, 7.915], [-7.674, 2.671, 7.925], [-1.536, 2.648, 7.925], [-4.613, 2.698, 9.679], [-1.566, 7.975, 9.68], [-6.136, -0.008, 9.724], [-6.13, 5.33, 9.738], [-3.067, -0.018, 9.738], [-3.064, 5.321, 9.85], [-7.66, 2.682, 9.919], [-1.538, 2.63, 9.919], [-7.699, 4.552, 10.356], [-3.178, 1.729, 10.356], [-7.614, -0.945, 10.375], [-6.064, 1.74, 10.375], [-4.623, 4.43, 10.428], [-3.071, 7.117, 10.428], [-4.605, -0.892, 10.434], [-1.534, 4.438, 10.601], [-6.712, -1.98, 12.439], [-4.717, 1.478, 12.438], [-1.701, 2.286, 12.82], [-7.444, 2.996, 12.82], [-4.323, 3.857, 12.885], [-2.425, 7.145, 12.886], [-3.949, -1.271, 13.218], [-7.531, 0.798, 14.751], [-5.641, 4.422, 14.868], [-2.037, 0.011, 14.868], [-2.607, 5.058, 15.149], [-4.64, 1.663, 15.328], [-6.836, -2.138, 15.329], [-1.66, 2.227, 15.733], [-7.372, 2.99, 15.732], [-4.867, -0.74, 17.195], [-2.909, 3.089, 17.542], [-8.741, 3.641, 17.542], [-7.558, 0.814, 17.831], [-5.61, 4.318, 17.852], [-1.93, 0.038, 17.854], [-6.58, -2.071, 18.269], [-4.571, 1.409, 18.268], [-3.737, 5.71, 19.82], [-7.877, -1.229, 20.058], [-5.949, 2.11, 20.056]]}}], "run_times": ["structure search with the learned potential PET-MAD, 2 runs (159 to 183 atoms): 745 to 876 s each on 16 vCPUs (AMD EPYC).", "r²SCAN relaxation in our DFT code (183 atoms): 115 s on 16 vCPUs (AMD EPYC).", "r²SCAN single point in our DFT code (183 atoms): 331 s on 16 vCPUs (AMD EPYC)."]}